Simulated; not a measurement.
{"formula": "TaVRhIr", "space_group": "I-4m2", "property": "altermagnetism and spin splitting", "method": {"name": "r²SCAN", "program": "dft", "known_error": "Its classing of a given order agreed with a second analysis for all 137 antiferromagnets in our tests, so it is as sure as the calculated order and structure."}, "notes": ["In the calculated order, spins are opposed in half of the V–V pairs at 4.00 Å and in half at 4.67 Å. The real crystal's pattern can be another.", "The values leave out spin–orbit coupling.", "The remaining notes are on the crystal's structure and ground state.", "r²SCAN can give a metal moments that are too large, or that the real one lacks, and can choose the wrong order."], "caution": "The crystal's structure or ground state is in some doubt; see the notes after the results.", "structure": {"cell": {"a": 4, "c": 7.423}, "sites": [["Ta", "2a", 0, 0, 0], ["V", "2b", 0, 0, 0.5], ["Rh", "2c", 0, 0.5, 0.25], ["Ir", "2d", 0, 0.5, 0.75]], "relaxed_in": "r²SCAN", "starting_structure": "a calculated one from the Alexandria database"}, "values": {"is_altermagnet": false, "largest_spin_moment_within_a_sphere_μB": 1.47}, "ground_state": {"method": "r²SCAN", "program": "dft", "energy_above_hull_meV_per_atom": 44, "magnetic_order": "antiferromagnetic"}, "notes_on_the_results": {"notes": ["It isn't an altermagnet, since a translation takes one spin's atoms to the other's, which makes the two spins' bands the same at every k-point. None of the orders that were searched is one.", "The remaining notes are on the crystal's structure and ground state.", "In its magnetic order, a distortion strains the crystal by up to 0.4%, which is averaged out in the structure that is given."]}}